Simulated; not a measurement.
{"formula": "AsPO4", "space_group": "Pnma", "property": "electronic permittivity and Born charges", "method": {"name": "HSE06 perturbation theory, with the ions held, on the structure from r²SCAN+rVV10", "program": "our DFT code", "known_error": "In our tests of HSE06 on 19 crystals without moments, the electronic permittivity was typically 2% from the measured one, and at worst 35% too low."}, "notes": ["The indices and the reflectance, at normal incidence, hold well below the gap and above the vibrations, and the polarisability is by Clausius and Mossotti's relation. A single permittivity is a mean over directions, and the single index and the reflectance follow from the mean electronic permittivity. The principal indices are listed lowest first, and the birefringence is their spread.", "Tensors have x along a and y in the plane of a and b, and a Born tensor is that of the atom at its site's listed position, with a row for each direction of the field. An element's sites are numbered in the structure's order.", "The structure's stability wasn't tested in HSE06.", "The remaining notes are on the crystal's structure and ground state.", "The gap in r²SCAN+rVV10 is typically 20 to 30% too narrow, by our tests."], "values": {"electronic_permittivity": 3.14, "refractive_index": 1.77, "principal_refractive_indices": [1.733, 1.743, 1.837], "birefringence": 0.104, "reflectance_below_the_gap": 0.077, "electronic_polarisability_Å3_per_formula_unit": 7.38, "electronic_permittivity_tensor": [[3.0, 0, 0], [0, 3.37, 0], [0, 0, 3.04]], "born_charges_e": [{"site": "As", "mean": 3.26, "tensor": [[2.94, 0, 0.59], [0, 3.73, 0], [0.82, 0, 3.11]]}, {"site": "P", "mean": 4.03, "tensor": [[3.68, 0, -0.85], [0, 4.67, 0], [0.8, 0, 3.73]]}, {"site": "O1", "mean": -1.85, "tensor": [[-1.49, 0, -0.83], [0, -1.05, 0], [-0.96, 0, -3.01]]}, {"site": "O2", "mean": -1.66, "tensor": [[-1.99, 0, -0.47], [0, -1.62, 0], [-0.13, 0, -1.38]]}, {"site": "O3", "mean": -1.89, "tensor": [[-1.57, 0.75, 0.24], [1.09, -2.86, -0.65], [0.31, -0.79, -1.23]]}]}, "structure": {"cell": {"a": 8.301, "b": 5.04, "c": 7.107}, "sites": [["As", "4c", 0.2495, 0.25, 0.1998], ["P", "4c", 0.0781, 0.25, 0.819], ["O", "4c", 0.2333, 0.25, 0.9457], ["O", "4c", 0.4208, 0.25, 0.5826], ["O", "8d", 0.0971, 0.0043, 0.6863]], "relaxed_in": "r²SCAN+rVV10", "starting_structure": "a measured one from the Crystallography Open Database"}, "ground_state": {"method": "r²SCAN+rVV10", "program": "our DFT code", "energy_above_hull_meV_per_atom": 0, "magnetic_order": "none"}, "notes_on_the_results": {"notes": ["Light that passes straight through the layers has indices of 1.743 and 1.837, which differ by 0.094.", "The remaining notes are on the crystal's structure and ground state.", "An estimate puts this formula's other structure higher. It rests on a stored DFT result in VASP's r²SCAN+D4, shifted by a fit to the scale of our DFT code's r²SCAN+rVV10. Only the shift depends on a structure that a learned potential relaxed."]}, "run_times": {"this_property": ["Our DFT code, HSE06 single point (24 atoms, 12 k-points): 22 s on 16 vCPUs (AMD EPYC).", "Our DFT code, HSE06 DFPT permittivity and Born charges with their ground state (24 atoms, 12 k-points): 3.4 min on 16 vCPUs (AMD EPYC).", "Together these used 60 vCPU-minutes."]}}